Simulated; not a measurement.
{"formula": "Fe3CoAl4", "space_group": "P4/mmm", "property": "surface energy and work function", "of": {"face": "(0 0 1)", "terminations": ["Fe, with Al at 1.65 Å and Co at 3.11 Å beneath it as cut", "Al, with Fe at 1.66 Å, Al at 3.32 Å, Fe at 4.98 Å, Al at 6.63 Å and Co at 8.09 Å beneath it as cut"]}, "method": {"name": "r²SCAN on a slab", "program": "dft", "known_error": "In our r²SCAN tests on four faces of Fe and Ni, work functions were 0.25 to 1.0 eV too low, and Fe's mean surface energy matched measurement; other magnets' are untested."}, "notes": ["Those differ slightly, which adds to the error of any difference between the runs, and can by itself fail a check.", "The slab was started in the crystal's magnetic order, and no other was tried at the face.", "The surface stress is rough: in our test on one face of a metal, it went from 0.8 to 1.9 N/m with the mesh and the thickness.", "The moments are sizes, for each element's outermost atoms, however deep those lie. Each is within a sphere whose radius is about 0.4 of its atom's shortest bond, so a change in that bond at the face changes the value by that alone.", "The cut breaks 52.5 Fe–Al (2.56 Å) bonds per nm², for the two new faces together.", "The slab's two sides differ, so its energy and stress are their means, and any pair of numbers is in the order of the terminations.", "The slab is bare and stoichiometric. A learned potential (PET-OMat) chose its cut and starting positions, from which r²SCAN relaxed it, with its middle held. A reconstruction may have been missed, and no other thickness was tried.", "The remaining notes are on the crystal's structure and ground state.", "r²SCAN puts the magnetic metals Cr, Fe and Co too low in energy beside many of their compounds, so one that has been made can seem unstable, most of all where that element is among its competing phases.", "r²SCAN can give a metal moments that are too large, or that the real one lacks, and can choose the wrong order."], "caution": "The crystal's structure or ground state is in some doubt; see the notes after the results.", "structure": {"cell": {"a": 2.761, "c": 12.864}, "sites": [["Fe", "1a", 0, 0, 0], ["Fe", "2g", 0, 0, 0.2579], ["Co", "1b", 0, 0, 0.5], ["Al", "2h", 0.5, 0.5, 0.1291], ["Al", "2h", 0.5, 0.5, 0.3861]], "relaxed_in": "r²SCAN", "starting_structure": "a calculated one from the Alexandria database", "slab": {"atoms": 16, "thickness_A": 12.9, "surface_cell": {"a": 3.9, "b": 3.9, "gamma": 90.0}}}, "values": {"mean_surface_energy_J_per_m2": 2.67, "work_function_eV": [4.32, 4.36], "mean_tensile_surface_stress_averaged_over_directions_N_per_m": 1.8, "outer_atoms_move_out_from_slab_middle_A": [{"Fe": 0.07}, {"Al": -0.01}], "moment_within_spheres_of_topmost_atoms_μB": [{"Fe": 2.92, "Co": 0.71}, {"Fe": 2.29, "Co": 0.71}], "their_moment_within_spheres_in_the_crystal_μB": [{"Fe": 2.14, "Co": 0.67}, {"Fe": 2.19, "Co": 0.67}]}, "ground_state": {"method": "r²SCAN", "program": "dft", "energy_above_hull_meV_per_atom": 15, "magnetic_order": "antiferromagnetic"}, "notes_on_the_results": {"notes": ["Another cut of this face gives 2.66 J/m², as the mean of its two sides.", "The remaining notes are on the crystal's structure and ground state.", "Against the structure on which the magnetic orders were first compared, the lowest one's relaxation strains the crystal by up to 6.5% and shifts atoms by up to 0.07 Å."]}, "run_times": {"this_property": ["The learned potential PET-OMat, first guess at the structure, which DFT may not use (16 atoms): 15 s on 4 vCPUs (Intel Xeon).", "The learned potential PET-OMat, screening and relaxations of candidate slabs, 4 runs: from 39 s (at most 96 atoms, 1 face) to 2.8 min (at most 96 atoms, 11 faces) on 16 vCPUs (AMD EPYC), summing to 6.0 min.", "r²SCAN relaxation in a fixed cell, 2 runs (spin-polarised, cell with vacuum, 6 steps): 20 s (16 atoms, 100 k-points) and 3.2 min (96 atoms, 21 k-points) on 16 vCPUs.", "r²SCAN single point, 2 runs (spin-polarised): 2.3 min (96 atoms, 40 k-points, cell with vacuum) and 3.0 min (16 atoms, 1,240 k-points) on 16 vCPUs (AMD EPYC).", "r²SCAN single point, 2 runs (16 atoms, spin-polarised): 53 s (196 k-points, cell with vacuum) and 61 s (1,176 k-points) on 4 vCPUs (Intel Xeon).", "r²SCAN relaxation in a fixed cell (16 atoms, 100 k-points, spin-polarised, cell with vacuum, 5 steps): 2.2 min on 16 vCPUs (AMD EPYC).", "r²SCAN single point (16 atoms, 196 k-points, spin-polarised, cell with vacuum): 90 s on 16 vCPUs (AMD EPYC).", "r²SCAN relaxation in a fixed cell (64 atoms, 21 k-points, spin-polarised, cell with vacuum, 5 steps): 1.9 min on 16 vCPUs (AMD EPYC).", "r²SCAN single point, 2 runs (spin-polarised): 75 s (16 atoms, 1,200 k-points) and 1.9 min (64 atoms, 50 k-points, cell with vacuum) on 16 vCPUs.", "Together these used 6.4 vCPU-hours.", "These runs were for 4 cuts of its faces together."]}}